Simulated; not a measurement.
{"formula": "Cs2NpO4", "space_group": "I4/mmm", "property": "Mössbauer parameters", "of": {"nucleus": "237Np"}, "method": {"name": "r²SCAN", "program": "dft", "known_error": "In our tests its isomer shifts missed 6 measured ones by 6 mm/s on average, of a range of 92."}, "notes": ["The parameters are for atoms at rest. They are calculated with harder PAW data than usual. Velocities are for the γ ray of 59.54 keV. They are calculated without the U, on the structure and in the magnetic order that r²SCAN+U gave. The coupling is eQVzz, for the ground level's tabulated quadrupole moment Q of +3886 mb (Stone, IAEA, INDC(NDS)-0833, 2021).", "The isomer shift is against NpAl₂, from the density at the nucleus by a straight line that is fitted to the measured shifts of 6 sites. So few sites, of which only one is in a metal, make the known error itself unsure. The one of Np(VI) was missed by 16 mm/s when it was left out of the fit. We haven't compared this nucleus's calculated couplings with measured ones.", "Spin–orbit coupling is left out, which can move the gradients at and beside Np. In our tests it moved some heavy elements' by next to nothing, and Bi's in Bi₂Se₃ by over half.", "The gradients are those of the magnetic state, whose order, uneven filling of the orbitals or slight distortion can give a site a gradient or an asymmetry that the structure's symmetry forbids.", "The remaining notes are on the crystal's structure and ground state.", "The ground state's moments on neptunium are the spins alone, without the orbital moments that spin–orbit coupling brings. The real moments on neptunium, and their order, may be quite different, or they may vanish.", "With spin–orbit coupling a gap in r²SCAN+U is usually too narrow, so it needn't be nearer the real one than the gap without.", "r²SCAN+U can choose the wrong magnetic order, or give one to a crystal that really has none."], "caution": "The crystal's structure or ground state is in some doubt; see the notes after the results.", "structure": {"cell": {"a": 4.383, "c": 14.913}, "sites": [["Cs", "4e", 0, 0, 0.3457], ["Np", "2a", 0, 0, 0], ["O", "4c", 0, 0.5, 0], ["O", "4e", 0, 0, 0.1271]], "relaxed_in": "r²SCAN+U (U = 1 eV on Np)", "starting_structure": "a calculated one from the Materials Project"}, "values": {"sites": {"Np": {"isomer_shift_mm_per_s": -57, "quadrupole_coupling_mm_per_s": null}}}, "ground_state": {"method": "r²SCAN+U", "program": "dft", "energy_above_hull_meV_per_atom": 0, "magnetic_order": "antiferromagnetic"}, "notes_on_the_results": {"notes": ["At Np the calculation gives a quadrupole coupling eQVzz of +95.28 mm/s, from Vzz = +48.7 along c (towards a neighbouring O) and η = 0, with Vzz in 10²¹ V/m².", "No quadrupole coupling is given as a value, since the f shell may be partly filled, and this calculation can't be relied on for which of its orbitals are filled.", "No hyperfine field is given, since at Np it usually comes mostly from the 5f electrons' orbital moment, which needs spin–orbit coupling.", "The remaining notes are on the crystal's structure and ground state.", "The electrons with a U may settle in several states, and this is the lowest that a search found in this cell."]}, "run_times": {"this_property": ["r²SCAN single point (14 atoms, 36 k-points, spin-polarised): 72 s on 4 vCPUs (Intel Xeon).", "r²SCAN single point (14 atoms, 144 k-points, spin-polarised): 26 s on 16 vCPUs (Intel Xeon).", "r²SCAN single point with electric field gradients (14 atoms, 144 k-points, spin-polarised, 800 eV cutoff): 66 s on 16 vCPUs (Intel Xeon).", "Together these used 29 vCPU-minutes."]}}